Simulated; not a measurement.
{"formula": "Sr3WO6", "space_group": "R-3", "property": "point defect", "of": {"defect": "Nd on Sr's site"}, "method": {"name": "HSE06 supercell at one k-point, with the atoms held where r²SCAN left them after a search in PBEsol, and corrected for its size, with the 4f electrons of Nd held in the core, as many as Nd³⁺ has", "program": "VASP 6.6.1, with our DFT code for the band gap and the permittivities, and pydefect 0.10.1 for the correction", "known_error": "This sort of defect wasn't checked systematically, but donors' levels deeper than 0.1 eV were 0.3 eV from measured ones on average, and anion vacancies' 0.5 eV; any level at which the 4f shell of Nd gains or loses an electron is missing, and so is any charge that needs one."}, "notes": ["Charges from +1 to −1 were calculated, in a supercell of 60 atoms whose images lie 9.8 Å apart. There, at one mean-value k-point, away from Γ, VASP relaxed ten defect structures with PBEsol, and then, with r²SCAN, the best at each charge that the defect held. A relaxation stops, often at its first step in the second functional, once it is predicted to gain under 4 meV more in the first or 8 meV in the second, and that gain is counted. One that runs out of steps may have up to 50 meV left. The size correction (after Kumagai and Oba) uses a static permittivity of 11.9 to 13.5 by axis.", "Only the nearest neighbours are listed, so longer bonds may be left out.", "In such a compound of W, HSE06's gap may be too wide as well as too narrow, and the levels' depths err with it.", "The remaining notes are on the crystal's structure and ground state.", "In a wide-gap oxide of Ti, V, Nb, Ta, Mo or W, the gap in r²SCAN is typically 0 to 15% below the measured edge of absorption, by our tests."], "caution": "Some of these results are doubtful; see the notes after them.", "structure": {"cell": {"a": 9.828, "c": 11.479}, "sites": [["Sr", "18f", 0.0403, 0.2696, 0.2061], ["W", "3a", 0, 0, 0], ["W", "3b", 0, 0, 0.5], ["O", "18f", 0.0256, 0.1707, 0.9013], ["O", "18f", 0.0259, 0.1764, 0.4071]], "relaxed_in": "r²SCAN", "starting_structure": "a calculated one from the Alexandria database"}, "values": {"host_band_gap_eV": 4.73, "stable_charges": [1, 0], "further_charges_may_be_stable": true, "transition_levels": [{"charges": "+1/0", "above_valence_band_eV": 4.07, "below_conduction_band_eV": 0.67}]}, "ground_state": {"method": "r²SCAN", "program": "our DFT code", "energy_above_hull_meV_per_atom": 22, "magnetic_order": "none"}, "notes_on_the_results": {"notes": ["VASP then ran HSE06 on two of the defect's structures and on the perfect cell, with the atoms held. Those are the states that were stable in r²SCAN or might become so, and the hybrid hasn't tested any other charge. The valence-band top is the perfect cell's highest level, moved by r²SCAN's step from its k-point to the true top, and the gap of 4.7 eV is HSE06's by our DFT code. These values leave out spin–orbit coupling, which narrows the ground state's gap by 0.06 eV.", "As the Fermi level rises through the gap, the defect's charge goes from +1 to 0. (+1/0) lies 4.07 eV above the valence-band top and 0.67 eV below the conduction-band bottom. No negative state was found to be stable in the gap (but no starting structure put a second electron into the first one's distortion).", "Counting from the valence-band top, the study from r²SCAN's energies, in the same gap, has (+1/0) at 3.75 eV. That study's energy at a charge of 0 isn't plain r²SCAN's, whose self-interaction tends to spread a carrier. The trapped electron's energy is taken from its orbital, as calculated in the same structure without that carrier.", "At a charge of +1, it has 6 O at 2.34 to 2.45 Å, where Sr had 6 O at 2.46 to 2.59 Å. At a charge of 0, with one unpaired electron and 83% of the atoms' spin on one W, it has 6 O at 2.33 to 2.47 Å, where Sr had 6 O at 2.46 to 2.59 Å.", "With self-interaction taken out, the study in r²SCAN traps an electron 0.99 eV from the conduction-band bottom, at a charge of 0. Methods can differ by half an eV or more on such a carrier, even on one structure.", "The 4f electrons of Nd are held in the core, so any band edge, level or trapping that they would bring is left out. At a charge of −1 the extra electrons spread widely from each of the search's usual starting structures that settled in PBEsol, whose conduction band lies too low. So four distorted starting structures were relaxed again at a k-point where that band lies 0.14 eV higher. None gave a settled structure with those electrons localised in the gap. A DX centre isn't ruled out.", "The remaining notes are on the crystal's structure and ground state.", "The crystal lies 22 meV per atom above another structure of this formula, one from the Materials Project in space group P1."]}, "run_times": {"this_property": ["Our DFT code, r²SCAN single point (20 atoms, 32 k-points): 9 s on 4 vCPUs (Intel Xeon).", "Our DFT code, HSE06 single point with band energies (20 atoms, 3×3×3 k-mesh, bands at 1 k-point): 35 s on 16 vCPUs (AMD EPYC).", "Our DFT code, r²SCAN single point with band energies (20 atoms, 54 k-points, bands at 4 k-points): 16 s on 4 vCPUs (Intel Xeon).", "Our DFT code, r²SCAN DFPT Γ-point phonons, permittivity and Born charges with their ground state (20 atoms, 32 k-points, further k-points of its own for the field's response): 34 s on 16 vCPUs (AMD EPYC).", "pydefect, finite-size charge corrections, 18 runs: 2 to 3 s each on 4 vCPUs, summing to 38 s.", "Its runs, timed or not, include those on the perfect crystal, and the semilocal search for the defect's structures."]}}